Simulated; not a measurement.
{"step": "Si–H → H in one of that atom's back bonds", "site": "a dangling bond on Si, backed by two Ge and one O", "place": "0.4 Å into the Si₀.₇₅Ge₀.₂₅ from interface 4, the lower (001) face of Si₀.₇₅Ge₀.₂₅ under SiO₂", "stack": "HfO₂/SiO₂ on Si₀.₇₅Ge₀.₂₅(001)", "series": ["H that leaves one passivated site, to end in a back bond (at H114, a dangling bond on Si, backed by two Ge and one O) in a stack of HfO₂/SiO₂ on Si₀.₇₅Ge₀.₂₅(001), by the charge", "the step X–H → H in one of that atom's back bonds (X is the site's own atom), at the dangling bonds in a stack of HfO₂/SiO₂ on Si₀.₇₅Ge₀.₂₅(001)"], "model": "The clean cell has 289 atoms and is 10.9 × 10.9 Å in the plane. It repeats 16 Å of Si₀.₇₅Ge₀.₂₅, 6 Å of amorphous SiO₂, 10 Å of amorphous HfO₂ and 6 Å of amorphous SiO₂, with no vacuum. The cell is a periodic stack of 16 Å of Si₀.₇₅Ge₀.₂₅(001), at Si's r²SCAN lattice in the plane, and 10 Å of amorphous HfO₂, of about 9.5 g/cm³, with 6 Å of amorphous SiO₂ between them on each side. The alloy is ordered, and its outermost plane on each face is all Si. The channel's two faces have 24 Si–O and 4 Si–H bonds, and 2 Si–Si between their own atoms. The film has just enough oxygen to close every shell. The learned potentials NEP89 and PET-MAD melted the film and cooled it over about 160 ps, with restraints that kept the faces' chosen bonds, the layers and a small dipole, and kept it from crystallising. It was chosen from several such quenches for a clean gap and a weak field in the channel, in r²SCAN, as HfO₂/SiO₂ on Si(001), whose elements were then changed. r²SCAN made and undid 12 defects in it, to let it settle, and relaxed its atoms and its period. A real interface has many local structures, and this is only one model.", "method": "Plane-wave PAW DFT in our DFT code, with waves that fade out about a cutoff of 510 eV and end at 561, the one k-point (¼, ¼, ¼) and 0.01 eV of Gaussian smearing. A model of springs sketched routes for this step, with its possible partners and the sides from which they meet. A learned potential followed those, and proposed 2 routes. The meta-GGA r²SCAN took a single point at each one's top, and relaxed the ends of each, with all atoms free in a fixed lattice. It ran a climbing-image nudged elastic band of five inner images on 2 of them, and the one with about the lowest top is given, with a preference for the named bonds and for low ends. The screened hybrid HSE06 then relaxed that route's ends and band again. The values in the double range-separated hybrid HISS are single points on HSE06's structures. The values in the GGA RPBE are single points on r²SCAN's structures. The periodic images of each stage's fitted dipole are removed by this study's own model of layered dielectrics. Every functional's start, top and end were solved with a search for lower electronic states. This is one step at one site of one model, and another mechanism can be lower. The energies have no vibrations, tunnelling or temperature.", "known_errors": "Against 10 measured activation energies of H₂'s reaction with dangling bonds and of the H's loss, with zero-point terms, HSE06 was 0.35 eV off on average (16% of their size). That missed our marks, but beat predicting no change between like cases. The others' mean misses were: HISS 0.36 eV (17%), r²SCAN 0.39 eV (18%). At the Si and Ge of a channel, its barriers counted from H₂ in the gas were on average 0.33 eV too low (21%), and its energies to free an H atom 0.48 eV too high (18%). Some of the measured barriers count from H₂ dissolved in the oxide, which could move that first error by 0.1 eV (6%) either way. Those are all in Si, SiGe, SiC or SiO₂, and no other material's, passivant's or step's energy was checked. In 162 cases drawn at random, a wider search from another seed found a top over 0.1 eV lower in r²SCAN for 11, by up to 1.05 eV (65% of its barrier). In 124 cases, VASP's r²SCAN barrier on the same structures differed by 0.01 eV on average (0.9%).", "conventions": "The reaction energy is the end's less the start's. Each is this route's own local minimum, with the reactants or the products side by side, and their lowest form can lie well under it. Atoms keep their numbers in the clean stack, but for added ones and the site's own H, which follow those, and z runs across the layers. Each near atom is given in one periodic image, so a bond may cross the cell's edge. An IAO charge is an atom's charge in our DFT code's intrinsic atomic orbitals.", "bonds_in_HSE06": {"broken": ["Si4–Ge10"], "formed": ["Ge10–H290"]}, "barrier_eV": {"HSE06": 1.98, "HISS": 2.22, "r²SCAN": 1.89, "RPBE": 1.67}, "reverse_barrier_eV": {"HSE06": 0.14, "HISS": 0.2, "r²SCAN": 0.12, "RPBE": 0.08}, "reaction_energy_eV": {"HSE06": 1.83, "HISS": 2.02, "r²SCAN": 1.77, "RPBE": 1.6}, "agreement_of_the_functionals": {"spread_of_the_barrier": "0.55 eV, or 28% of HSE06's barrier", "all_give_the_reaction_energy_one_sign": true}, "paths": {"HSE06": {"distance_along_it_angstrom": [0.0, 0.31, 0.87, 1.33, 1.77, 2.08, 2.41], "uncorrected_energy_eV": [0.0, 0.03, 0.42, 1.43, 1.98, 1.88, 1.83], "lengths_angstrom": {"Si4–Ge10": [2.36, 2.34, 2.33, 2.51, 2.82, 2.98, 3.09], "Ge10–H290": [3.26, 3.16, 2.72, 2.31, 2.02, 1.79, 1.67]}}, "r²SCAN": {"distance_along_it_angstrom": [0.0, 0.31, 0.72, 1.07, 1.44, 1.78, 2.36], "uncorrected_energy_eV": [0.0, 0.03, 0.23, 0.74, 1.61, 1.89, 1.77], "lengths_angstrom": {"Si4–Ge10": [2.36, 2.34, 2.32, 2.38, 2.62, 2.85, 3.09], "Ge10–H290": [3.26, 3.16, 2.88, 2.54, 2.27, 2.04, 1.69]}}}, "hydrogen's_vibrations_in_r²SCAN": {"moving_atoms_with_all_others_held": ["H290"], "harmonic_modes_per_cm": {"start": [637, 737, 2147], "top": ["403i", 727, 1914], "end": [596, 958, 1520]}, "zero_point_energy_to_add_eV": {"barrier": {"H": -0.055, "D": -0.039}, "reverse_barrier": {"H": -0.027, "D": -0.019}, "reaction_energy": {"H": -0.028, "D": -0.02}}}, "rates": {"about": "Estimates as (kT/h) exp(−barrier/kT), with any zero-point term above, and with no entropy or tunnelling. They are for atoms that already lie as at that end, so the supply of a reactant isn't in them. A barrier under 0.15 eV has none, nor has a path with no top between its ends, or an end that is held or that lies over a dip. The isotope ratio is from the harmonic partition functions of the modes above. An error of 0.1 eV is a factor of 18 at 125 °C, and of 6 at 400 °C.", "forward at 125 °C": {"log10_per_second": {"HSE06": -11.4, "HISS": -14.5, "r²SCAN": -10.3, "RPBE": -7.5}, "spread_in_decades": 7.0, "rate_over_that_with_D_for_every_moving_H": 1.8}, "forward at 400 °C": {"log10_per_second": {"HSE06": -1.3, "HISS": -3.1, "r²SCAN": -0.6, "RPBE": 1.1}, "spread_in_decades": 4.2, "rate_over_that_with_D_for_every_moving_H": 1.6}, "reverse at 125 °C": {"log10_per_second": {"HISS": 10.7}, "rate_over_that_with_D_for_every_moving_H": 1.4}, "reverse at 400 °C": {"log10_per_second": {"HISS": 11.9}, "rate_over_that_with_D_for_every_moving_H": 1.4}}, "electrons_in_HSE06": {"gap of Si₀.₇₅Ge₀.₂₅, eV": 0.91, "start": {"iao_charges": {"H290": -0.11, "Si4": 0.73, "Ge10": -0.21}}, "top": {"iao_charges": {"H290": -0.05, "Si4": 0.51, "Ge10": -0.06}, "localised orbitals over the valence edge of Si₀.₇₅Ge₀.₂₅": [{"eV": -0.45, "spin": "both", "filling": 1.0, "largest_shares": {"Si4": 0.18, "Ge10": 0.09, "H290": 0.05, "Ge15": 0.04}}]}, "end": {"iao_charges": {"H290": -0.1, "Si4": 0.51, "Ge10": 0.05}}}, "ends_in_HSE06": {"start": [{"atom": "H290", "bonds_angstrom": {"Si4": 1.486}}, {"atom": "Si4", "bonds_angstrom": {"H290": 1.486, "O110": 1.632, "Ge10": 2.356, "Ge15": 2.364}, "bond_angles_degrees": [103.6, 105.2, 109.0, 111.6, 112.3, 114.4]}, {"atom": "Ge10", "bonds_angstrom": {"Si4": 2.356, "Si19": 2.402, "Si18": 2.414, "Si1": 2.417}, "bond_angles_degrees": [102.4, 102.6, 108.3, 110.5, 115.8, 117.2]}], "end": [{"atom": "H290", "bonds_angstrom": {"Si4": 1.673, "Ge10": 1.674}, "bond_angles_degrees": [134.6]}, {"atom": "Si4", "bonds_angstrom": {"O110": 1.652, "H290": 1.673, "Ge15": 2.469}, "bond_angles_degrees": [95.4, 97.9, 99.4]}, {"atom": "Ge10", "bonds_angstrom": {"H290": 1.674, "Si19": 2.403, "Si18": 2.409, "Si1": 2.416}, "bond_angles_degrees": [93.6, 100.3, 104.7, 111.1, 118.7, 125.1]}]}, "near_atoms_in_HSE06_angstrom": {"start": {"H290": [0.83, -0.7, -0.74], "Si4": [0.18, -1.27, 0.46], "Ge10": [-1.06, 0.28, 1.73], "O110": [-0.94, -2.36, -0.01], "Si1": [-2.29, 1.96, 0.51], "O109": [-1.05, 2.98, 0.28], "O152": [1.24, 2.16, -2.33], "Ge15": [1.69, -2.49, 1.81], "O115": [3.16, 1.38, -0.77], "Si18": [0.4, 1.6, 3.12], "O111": [-3.09, 1.85, -0.94], "Si13": [1.78, 2.99, 1.79], "Si185": [2.85, 1.83, -2.27], "Si19": [-2.37, -1.15, 3.15], "Si3": [-1.89, -3.6, 0.47], "O155": [-1.53, -2.68, -3.02], "O199": [3.31, 0.66, -3.29], "Si11": [-3.65, -2.53, 1.68], "Si7": [3.31, -3.68, 0.58], "Si20": [0.44, -3.86, 3.29], "Ge9": [-3.83, 2.97, 1.94], "O117": [2.91, -4.3, -0.87], "Ge26": [-0.96, 2.96, 4.53], "Si25": [-3.64, 0.17, 4.65]}, "top, those over 0.1 Å from the start": {"H290": [0.0, 0.0, 0.0], "Si4": [0.37, -1.48, -0.01], "O110": [-1.06, -2.3, 0.01]}, "end, those over 0.1 Å from the start": {"H290": [-0.12, -0.06, 0.51], "Si4": [0.38, -1.5, -0.18], "Ge10": [-1.12, 0.35, 1.79], "O110": [-1.06, -2.29, 0.07], "Ge15": [1.62, -2.45, 1.73]}}, "other_routes_in_r²SCAN": ["Its top lies 0.04 eV over the given one's."], "run_times": ["r²SCAN relaxation in our DFT code (289 atoms): 197 s on 16 vCPUs (AMD EPYC).", "r²SCAN single point with a search for lower states in our DFT code, 4 runs (289 atoms): 242 to 804 s each on 32 vCPUs (AMD EPYC, Intel Xeon).", "sketches of the reaction's routes from a model of springs: 4 s on 2 vCPUs (AMD EPYC).", "searches for saddles and their ends with a learned potential, and not DFT (289 atoms): 14 s on one shared H100.", "r²SCAN single point in our DFT code, 2 runs (289 atoms): 220 to 248 s each on 16 vCPUs (AMD EPYC 9755, Intel Xeon).", "r²SCAN relaxation of a reaction's end in our DFT code, 4 runs (289 atoms): 160 to 329 s each on 16 vCPUs (AMD EPYC, Intel Xeon).", "r²SCAN elastic band in our DFT code, 2 runs (289 atoms): 585 to 813 s each on 32 vCPUs (AMD EPYC, Intel Xeon).", "HSE06 relaxation in our DFT code (289 atoms): 642 s on 32 vCPUs (AMD EPYC).", "HSE06 single point with a search for lower states in our DFT code (289 atoms): 87 s on one H200.", "HSE06 relaxation of a reaction's end in our DFT code, 2 runs (289 atoms): 405 to 680 s each on 32 vCPUs (Intel Xeon).", "HSE06 elastic band in our DFT code (289 atoms): 158 s on one H100.", "HSE06 single point with a search for lower states in our DFT code, 3 runs (289 atoms): 83 to 87 s each on one H100.", "HISS single point with a search for lower states in our DFT code, 4 runs (289 atoms): 102 to 134 s each on one H100.", "RPBE single point with a search for lower states in our DFT code, 4 runs (289 atoms): 91 to 463 s each on 32 vCPUs (AMD EPYC, Intel Xeon).", "r²SCAN displacements of hydrogen in our DFT code, 3 runs (289 atoms): 473 to 828 s each on 16 vCPUs (AMD EPYC, AMD EPYC 9755, Intel Xeon)."]}